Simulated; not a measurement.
{"series": "XPS lines: A vacancy of N, in a stack of amorphous HfO₂ and amorphous SiO₂ between TiN(001) electrodes with 1.7 more O per nm², by its depth", "what_changes": "its depth. The atom with the hole differs too, as each member says", "about": "These values are gathered from the members' own records, and the series may have further members that aren't given here. A pair of members is compared in the methods that have both. The methods disagree on it if two put it in opposite orders, each by more than any stated margin, and it's otherwise too close to tell if one is within that margin. Signs are counted likewise. A percentage is null where the mean size is within the margin. Agreement between methods doesn't show that they're right.", "quantities": [{"quantity": "the change that the defect makes in an atom's Ti 2p binding energy, in eV", "methods_and_checks": ["XPS binding energies by ΔSCF in VASP 6.6.1, with plane waves to 420 eV and PAW potentials, in the meta-GGA r²SCAN, the meta-GGA LAK and the GGA PBEsol, each self-consistent. A binding energy is the total energy with one core electron taken from one atom, less the ground state's, with the atoms held. The valence electrons relax about the hole. The hole is spherical and has no spin, and the other core electrons are frozen, so there are no multiplets, spin–orbit splittings, satellites or widths. The structures were relaxed beforehand in our DFT code's r²SCAN. The runs have the one k-point (¼, ¼, 0), 0.2 eV of Gaussian smearing and no spin. The electron goes to the Fermi level, so the cell stays neutral. The hole's periodic images are removed by this study's own model of a Gaussian charge between grounded plates, with the oxide's calculated optical permittivity. The metal's electrons screen the hole, partly on its own atom, whose gain is counted in the bands within about 1 eV of the Fermi level. Holes are made only in the metal and within about 5.5 Å of it, since in so small a cell a further one and its images can pull the oxide's conduction band down to the Fermi level. The defect has the lowest form that a search found near its site, from starts that were built by rule or proposed by learned potentials. It's named as it was built, and its bonds show what it became. Only a few of the added and near atoms have a hole. Most near ones were picked for a bond to an added atom or for the largest change of their potential in our DFT code, so they aren't typical. The Fermi level sets its charge. Its own images are removed by that model too, with the static permittivity and a charge that is fitted to the far atoms' levels. Each binding energy is calculated as a difference from the same line in a gas, and put on an absolute scale by the measured Ti 2p₃/₂ at 465.4 eV in TiCl₄ (as given in Kahk, Faraday Discuss., 236, 364, 2022). A shift uses no measured value. Against measurements, this study's HSE06 values (r²SCAN's at metals) were off on average by 0.32 eV (28.4%) in 55 shifts of atoms at interfaces or defects (with the right sign in 50 of the 51 of 0.3 eV or more), 0.33 eV (12.1%) in 16 shifts between layers (with the right sign in 16 of the 16 of 0.3 eV or more) and 0.42 eV (42% of a typical shift of 1 eV) in 38 lines counted from another element's or from a metal's Fermi level. Our marks are 25% with nine right signs in ten for each of the first two groups, and 0.5 eV for the third. By those, the first misses. Without GeO₂'s values, whose miss led us to change Ge's PAW file, the first group was 0.29 eV (26.6%) off, and the first misses. 49 more measured values have no calculated one. A measured peak's assignment to a bonding is itself often inferred, and some were measured on another shell, as Ga's and Ge's 3d. As a test of the frozen core, HSE06's shifts between gas molecules were set against all-electron ΔSCF in PySCF: Ti 2p was, in one shift, 0.29 eV (7%) too large. Each value is one atom's, in one small model, and atoms of one bonding differ by a few tenths of an eV in a glass. The core is frozen but for the hole."], "members": [{"member": "a vacancy of N (built at N62), 4.2 Å into the electrode from the electrode's outer plane at interface 1: Ti67, 2.2 Å from the defect's centre, with bonds to five N", "r²SCAN": -0.28, "LAK": -0.27, "PBEsol": -0.29}, {"member": "a vacancy of N (built at N120), in the electrode's outer plane at interface 1: Ti123, 2.2 Å from the defect's centre, with bonds to four N and one O", "r²SCAN": -0.29, "LAK": -0.29, "PBEsol": -0.3}], "agreement": {"margin": 0.1, "all methods": {"on_each_member's_sign": {"agree": 2, "disagree": 0}, "on_each_pair's_order": {"agree": 0, "disagree": 0, "too_close_to_tell": 1}}, "LAK against r²SCAN": {"on_each_member's_sign": {"agree": 2, "disagree": 0}, "on_each_pair's_order": {"agree": 0, "disagree": 0, "too_close_to_tell": 1}, "mean_difference": 0.005, "mean_absolute_difference_as_percent_of_the_mean_size": 1.8, "mean_absolute_difference_in_changes_between_members_as_percent_of_their_mean_size": null}, "PBEsol against r²SCAN": {"on_each_member's_sign": {"agree": 2, "disagree": 0}, "on_each_pair's_order": {"agree": 0, "disagree": 0, "too_close_to_tell": 1}, "mean_difference": -0.01, "mean_absolute_difference_as_percent_of_the_mean_size": 3.5, "mean_absolute_difference_in_changes_between_members_as_percent_of_their_mean_size": null}}}]}